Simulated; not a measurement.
{"formula": "GaPoBr", "space_group": "P2_1/c", "property": "point defect", "of": {"defect": "Si on Ga's site"}, "method": {"name": "r²SCAN+rVV10 supercell at one k-point, searched from several starting structures in PBEsol, corrected for its size, and set against HSE06's band edges", "program": "VASP 6.6.1, with our DFT code for the band edges and the permittivity, and pydefect 0.10.1 for the correction", "known_error": "Twenty donors' levels were 0.15 eV from measured ones on average, but the seven deeper than 0.1 eV were 0.4 off and the worst 1.4; formation energies were 0.5 eV off for Schottky and Frenkel pairs, nearly all in halides, and a like calculation of neutral oxygen vacancies was 0.8 eV off."}, "notes": ["Charges from +1 to −1 were calculated, in a supercell of 48 atoms whose images lie 11.0 Å apart. There, at one mean-value k-point, away from Γ, VASP relaxed eleven defect structures with PBEsol, and then, with r²SCAN+rVV10, the best at each charge that the defect held. A relaxation stops, often at its first step in the second functional, once it is predicted to gain under 4 meV more in the first or 8 meV in the second, and that gain is counted. One that runs out of steps may have up to 50 meV left. The size correction (after Kumagai and Oba) uses a static permittivity of 6.0 to 12.3 by axis.", "Only the nearest neighbours are listed, so longer bonds may be left out.", "The remaining notes are on the crystal's structure and ground state.", "Nearly all the compounds of Po from which the hull is built are copies of like elements' compounds, so a missing competing phase is likelier than usual.", "Without spin–orbit coupling, the gap in r²SCAN+rVV10 of a compound of Pb, Bi or Po can be far wider than the real one, as it is in PbTe and Bi₂Te₃.", "With spin–orbit coupling a gap in r²SCAN+rVV10 is usually too narrow, so it needn't be nearer the real one than the gap without."], "caution": "Some of these results are doubtful; see the notes after them.", "structure": {"cell": {"a": 7.424, "b": 7.317, "c": 8.154, "beta": 117.71}, "sites": [["Ga", "4e", 0.0341, 0.1999, 0.3983], ["Po", "4e", 0.2063, 0.6379, 0.9322], ["Br", "4e", 0.3195, 0.1153, 0.0833]], "relaxed_in": "r²SCAN+rVV10", "starting_structure": "a guess, made by putting other elements into another crystal's structure, with its cell estimated from like compounds, by learned potentials and a fit to DFT's volumes"}, "values": {"host_band_gap_eV": 2.19, "stable_charges": [1, 0, -1], "transition_levels": [{"charges": "+1/0", "above_valence_band_eV": 1.51, "below_conduction_band_eV": 0.68}, {"charges": "0/-1", "above_valence_band_eV": 1.77, "below_conduction_band_eV": 0.42}], "formation_energy_with_fermi_level_at_valence_band_top_eV": {"+1": -0.31, "0": 1.21, "-1": 2.98}, "formation_energy_with_fermi_level_in_mid_gap_eV": 0.79, "growth_for_these_energies": {"favours_the_defect": "most", "chemical_potentials_from_elements_at_0_K_eV": {"Si": -0.03, "Ga": -0.59}, "in_equilibrium_with": ["elemental Po", "solid Ga₃Po₃Br (structure by analogy)", "solid SiBr₄ from the Materials Project"]}, "unpaired_electrons": {"+1": 0, "0": 1, "-1": 0}, "capture_of_a_carrier": {"charge_before": 0, "captures": "hole", "zero_phonon_line_eV": 1.51, "relaxation_energy_eV": 0.48, "mean_phonon_energy_meV": 15, "huang_rhys_factor": 32.9, "classical_barrier_to_nonradiative_capture_eV": 0.56, "emission_peak_if_radiative_eV": 1.03, "emission_width_at_300_K_eV": 0.38}}, "ground_state": {"method": "r²SCAN+rVV10", "program": "our DFT code", "energy_above_hull_meV_per_atom": 20, "magnetic_order": "none"}, "notes_on_the_results": {"notes": ["Aligned by the mean electrostatic potential, HSE06's valence-band top lies 0.22 eV below r²SCAN+rVV10's, and its conduction-band bottom 0.18 eV above r²SCAN+rVV10's, whose gap is 1.79 eV with the supercell's settings. These values leave out spin–orbit coupling, which narrows the ground state's gap by 0.56 eV. Unless it is said below, a deep level stays put while those edges move, so its depth changes by that edge's shift.", "At a charge of +1, it has 1 Br at 2.24 Å and 3 Po at 2.68 Å, where Ga had 1 Br at 2.37 Å and 3 Po at 2.72 to 2.76 Å. At a charge of 0, with one unpaired electron and 70% of the atoms' spin on two Po and one Si, it has 1 Br at 2.29 Å and 3 Po at 2.75 to 2.82 Å, where Ga had 1 Br at 2.37 Å and 3 Po at 2.72 to 2.76 Å. At a charge of −1, it has 1 Br at 2.36 Å and 3 Po at 2.89 to 2.97 Å, where Ga had 1 Br at 2.37 Å and 3 Po at 2.72 to 2.76 Å, and lies 0.6 Å off the site.", "At a charge of 0 the defect can capture a hole from the valence-band top, which frees 1.51 eV. The atoms then move, by 7.8 amu^½ Å in mass-weighted distance, and give 0.48 eV to phonons, so the emission peaks at 1.03 eV. Of that relaxation, 0.08 eV is the correction for the cell's size, mostly for the ions' polarisation beyond it. The motion and its forces are only those within the cell. By the forces that set off that motion, the phonons' mean energy is 15 meV, and so the Huang–Rhys factor is 33. That makes the band 0.20 eV wide at half its height in the cold, and 0.38 eV at 300 K. The two states' parabolas cross 0.56 eV up, which is the classical barrier to capture without light. Any error in HSE06's gap passes into these energies. Stiff modes rule the phonons' mean energy, so the Huang–Rhys factor is a lower bound. In our tests in GaN, this method's emission peaks were 0.15 to 0.9 eV too low.", "These further numbers aren't settled. At a charge of 0 the search for a trapped electron found one that is bound by 0.83 eV, but only 25% of it lies on its leading atom. The distortion that traps the electron costs 0.54 eV, so that its light would peak at 0.83 eV.", "Br₂ is taken as no richer than at 1000 K and 1 bar, and all else is at 0 K. With the Fermi level less than 0.31 eV above the valence-band top its energy is below zero, so it would form until it had pushed the Fermi level back.", "The remaining notes are on the crystal's structure and ground state.", "The crystal lies 20 meV per atom above another structure of this formula, one built by analogy with a form of GaTeCl, in space group Pnnm."]}, "run_times": {"this_property": ["Our DFT code, r²SCAN single point (12 atoms, 30 k-points): 18 s on 4 vCPUs (Intel Xeon).", "Our DFT code, r²SCAN single point (12 atoms, 5×5×5 k-mesh): 14 s on 16 vCPUs (Intel Xeon).", "Our DFT code, r²SCAN single point with band energies (12 atoms, 30 k-points, bands at 85 k-points): 25 s on 16 vCPUs (Intel Xeon).", "Our DFT code, r²SCAN single point with band energies, 3 runs (12 atoms): from 23 s (30 k-points, bands at 10 k-points) to 44 s (48 k-points, bands at 4 k-points) on 4 vCPUs (Intel Xeon), summing to 1.7 min.", "Our DFT code, HSE06 single point with band energies (12 atoms, 30 k-points, bands at 2 k-points): 3.3 min on 16 vCPUs (Intel Xeon).", "Our DFT code, r²SCAN DFPT Γ-point phonons, permittivity and Born charges with their ground state (12 atoms, 36 k-points, 360-point k-mesh for the field's response in a reduced basis): 26 min on 16 vCPUs (Intel Xeon).", "pydefect, finite-size charge corrections, 16 runs: 2 to 4 s each on 4 vCPUs, summing to 41 s.", "Its runs, timed or not, include those on the perfect crystal, and any on an element, but not those behind its hull of competing phases."]}}